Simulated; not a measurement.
{"formula": "AgNi4Se8", "space_group": "F-43m", "property": "orbital make-up of the electronic states", "method": {"name": "r²SCAN, with Löwdin's projections of the states", "program": "our DFT code", "known_error": "In our tests on 61 crystals, our DFT code and VASP agreed within 0.05 eV on a centre and 1 point on a share nine times in ten, but another choice of orbitals often changes a share by 10 to 60% of itself, and typically moves a centre by 0.1 eV, or by 0.3 for an early metal's d and 0.7 for a metal's p."}, "notes": ["Our DFT code projects the states on free atoms' orbitals, made orthogonal by Löwdin's method, and our own script averages over energy, so counts and shares are approximate.", "A shell's centre is the mean energy of the middle 80% of its filled states, over all its element's atoms, and its marks are the means around their 10% and 90% points. Its count includes its share of the bonds, so a formally empty shell has one too.", "Energies are from the Fermi level, and states are counted down to −12 eV, or −17 for Se 4p. A shell may have gaps between its marks, so its centre is a mean and needn't be a level. Weight in a distant band can pull a mark far out, and the centre too.", "Densities of states are of both spins, and are converged to about 5%, except beside narrow peaks and in dips. Those at the Fermi level are averaged over about 0.1 eV, so beside a steep edge they take in its tail.", "The rest of the states lies in shells that aren't named, such as most elements' outer s, or in no orbital, as between the atoms. Most metals' empty p shells aren't projected on, so their neighbours' counts and shares take in part of that weight.", "These states are calculated without spin–orbit coupling, which would split Se 4p."], "values": {"filled_shells": {"Ag 4d": {"electrons_per_atom": 9.7, "centre_eV": -4.78, "lower_mark_eV": -6.1, "upper_mark_eV": -2.9}, "Ni 3d": {"electrons_per_atom": 8.6, "centre_eV": -2.9, "lower_mark_eV": -4.5, "upper_mark_eV": -1.8}, "Se 4p": {"electrons_per_atom": 4.4, "centre_eV": -3.75, "lower_mark_eV": -6.2, "upper_mark_eV": -1.1}}, "states_at_the_fermi_level_per_eV_per_atom": 0.55, "mean_states_per_eV_per_atom_in_ranges_from_the_fermi_level": {"−1.5 to 0 eV": 0.38, "−0.3 to 0 eV": 0.39, "0 to 0.3 eV": 0.73, "0 to 1.5 eV": 0.77}, "shares_at_the_fermi_level_percent": {"Se 4p": 58, "Ni 3d": 35, "Ag 4d": 2, "the rest": 6}, "states_at_the_fermi_level_per_eV_per_atom_of_its_element": {"Ag 4d": 0.11, "Ni 3d": 0.63, "Se 4p": 0.52}}, "structure": {"cell": {"a": 10.173}, "sites": [["Ag", "4a", 0, 0, 0], ["Ni", "16e", 0.3777, 0.3777, 0.3777], ["Se", "16e", 0.142, 0.142, 0.142], ["Se", "16e", 0.6122, 0.6122, 0.6122]], "relaxed_in": "r²SCAN", "starting_structure": "a calculated one from the Alexandria database"}, "ground_state": {"method": "r²SCAN", "program": "our DFT code", "energy_above_hull_meV_per_atom": 38, "magnetic_order": "none"}, "notes_on_the_results": {"notes": ["Within 1.5 eV of the Fermi level the density of states, per eV and atom and averaged over about 0.1 eV, is highest (1.17) at +0.80 eV. It stays above half of that from +0.03 to +1.33 eV. Within 1.5 eV of the Fermi level it is lowest (0.002) at the upper end of that range."]}, "run_times": {"this_property": ["Our DFT code, r²SCAN single point with density of states (13 atoms, 6×6×6 k-mesh, 11×11×11 k-mesh for the density of states): 20 s on 16 vCPUs (AMD EPYC)."]}}